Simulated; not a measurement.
{"series": "The ions of MoX4, in the gas", "what_changes": "the ligand X", "about": "These values are gathered from the members' own records, and the series may have further members that aren't given here. A pair of members is compared in the methods that have both. The methods disagree on it if two put it in opposite orders, each by more than any stated margin, and it's otherwise too close to tell if one is within that margin. Signs are counted likewise. A percentage is null where the mean size is within the margin. Agreement between methods doesn't show that they're right.", "quantities": [{"quantity": "the vertical ionisation energy, in eV", "methods_and_checks": ["Single points in PySCF, in a triple-zeta basis with diffuse functions (quadruple zeta for CCSD(T)), on ωB97X-D3(BJ) structures, with a shared spin–orbit shift and, unless the value is vertical, zero-point energy. A member may never have been made. The check that follows covers only the members that are marked as within it. On 24 measured vertical ionisation energies of transition metals' compounds (d⁰ and d¹⁰ halides and oxides, metallocenes and two carbonyls), ωB97M-V is off by a mean of 0.22 eV (2.3%), which passes the limit of 5% that was set beforehand, as do its trends."], "members": [{"member": "MoH4 (X = H)", "ωB97M-V": 9.39, "PBE0-D3(BJ)": 9.46, "r²SCAN-D4": 9.52, "B2GP-PLYP-D3(BJ)": 9.41, "CCSD(T)": 9.36}, {"member": "MoF4 (X = F)", "note": "CCSD(T) is unsure, since its triples move it by 0.65 eV for this value.", "ωB97M-V": 10.12, "PBE0-D3(BJ)": 10.06, "r²SCAN-D4": 9.62, "B2GP-PLYP-D3(BJ)": 9.91, "CCSD(T)": 10.01}, {"member": "MoCl4 (X = Cl)", "ωB97M-V": 9.15, "PBE0-D3(BJ)": 8.98, "r²SCAN-D4": 8.7, "B2GP-PLYP-D3(BJ)": 8.69, "CCSD(T)": 8.89}, {"member": "MoBr4 (X = Br)", "note": "ωB97M-V is 0.37 eV from CCSD(T) for this value, so the main value is unsure.", "ωB97M-V": 8.76, "PBE0-D3(BJ)": 8.5, "r²SCAN-D4": 8.25, "B2GP-PLYP-D3(BJ)": 8.12, "CCSD(T)": 8.39}, {"member": "MoI4 (X = I)", "note": "ωB97M-V is 0.49 eV from CCSD(T) for this value, so the main value is unsure.", "ωB97M-V": 8.19, "PBE0-D3(BJ)": 7.87, "r²SCAN-D4": 7.66, "B2GP-PLYP-D3(BJ)": 7.36, "CCSD(T)": 7.7}, {"member": "Mo(NH2)4 (X = NH2, amido)", "ωB97M-V": 6.1, "PBE0-D3(BJ)": 5.86, "r²SCAN-D4": 5.58, "B2GP-PLYP-D3(BJ)": 5.83, "CCSD(T)": 5.96}, {"member": "Mo(NMe2)4 (X = NMe2, dimethylamido)", "note": "ωB97M-V lies 0.31 eV outside the other functionals' range for this value, so the main value is unsure. In smaller compounds of transition metals where it did so, CCSD(T) usually lay towards the others.", "ωB97M-V": 5.42, "PBE0-D3(BJ)": 5.11, "r²SCAN-D4": 4.87, "B2GP-PLYP-D3(BJ)": 5.0}, {"member": "Mo(OH)4 (X = OH, hydroxo)", "ωB97M-V": 8.06, "PBE0-D3(BJ)": 7.94, "r²SCAN-D4": 7.62, "B2GP-PLYP-D3(BJ)": 7.76, "CCSD(T)": 7.89}, {"member": "Mo(OMe)4 (X = OMe, methoxo)", "note": "The methods disagree on the spin of Mo(OMe)4: the triplet is lower in PBE0-D3(BJ) and r²SCAN-D4, by up to 0.09 eV. The relaxed Mo(OMe)4 is taken as the singlet in every method. ωB97M-V lies 0.37 eV outside the other functionals' range for this value, so the main value is unsure. In smaller compounds of transition metals where it did so, CCSD(T) usually lay towards the others.", "ωB97M-V": 6.77, "PBE0-D3(BJ)": 6.4, "r²SCAN-D4": 6.11, "B2GP-PLYP-D3(BJ)": 6.31}], "agreement": {"margin": 0.05, "all methods": {"on_each_member's_sign": {"agree": 9, "disagree": 0}, "on_each_pair's_order": {"agree": 35, "disagree": 1}}, "PBE0-D3(BJ) against ωB97M-V": {"on_each_member's_sign": {"agree": 9, "disagree": 0}, "on_each_pair's_order": {"agree": 35, "disagree": 1}, "mean_difference": -0.198, "mean_absolute_difference_as_percent_of_the_mean_size": 2.7, "mean_absolute_difference_in_changes_between_members_as_percent_of_their_mean_size": 8.8}, "r²SCAN-D4 against ωB97M-V": {"on_each_member's_sign": {"agree": 9, "disagree": 0}, "on_each_pair's_order": {"agree": 35, "disagree": 0, "too_close_to_tell": 1}, "mean_difference": -0.448, "mean_absolute_difference_as_percent_of_the_mean_size": 6.0, "mean_absolute_difference_in_changes_between_members_as_percent_of_their_mean_size": 10.8}, "B2GP-PLYP-D3(BJ) against ωB97M-V": {"on_each_member's_sign": {"agree": 9, "disagree": 0}, "on_each_pair's_order": {"agree": 35, "disagree": 1}, "mean_difference": -0.397, "mean_absolute_difference_as_percent_of_the_mean_size": 5.0, "mean_absolute_difference_in_changes_between_members_as_percent_of_their_mean_size": 15.3}, "CCSD(T) against ωB97M-V": {"on_each_member's_sign": {"agree": 7, "disagree": 0}, "on_each_pair's_order": {"agree": 20, "disagree": 1}, "mean_difference": -0.224, "mean_absolute_difference_as_percent_of_the_mean_size": 2.6, "mean_absolute_difference_in_changes_between_members_as_percent_of_their_mean_size": 12.9}}}, {"quantity": "the adiabatic ionisation energy, in eV", "methods_and_checks": ["Single points in PySCF, in a triple-zeta basis with diffuse functions (quadruple zeta for CCSD(T)), on ωB97X-D3(BJ) structures, with a shared spin–orbit shift and, unless the value is vertical, zero-point energy. A member may never have been made. Each ion has the lowest form that any start reached. Other isomers weren't searched for, and may lie lower. The check that follows covers only the members that are marked as within it. On 23 measured adiabatic ionisation energies of transition metals' compounds (small oxides, carbonyls, Cp compounds and three monofluorides), ωB97M-V is off by a mean of 0.22 eV (2.9%), which passes the limit of 5% that was set beforehand, as do its trends."], "members": [{"member": "MoH4 (X = H)", "note": "MoH4⁺ has 1 new H–H contact at a bonding distance (0.80 Å). So this value isn't comparable with an intact ion's.", "ωB97M-V": 7.93, "PBE0-D3(BJ)": 7.91, "r²SCAN-D4": 8.09, "B2GP-PLYP-D3(BJ)": 7.88, "CCSD(T)": 7.9}, {"member": "MoF4 (X = F)", "ωB97M-V": 9.56, "PBE0-D3(BJ)": 9.48, "r²SCAN-D4": 9.19, "B2GP-PLYP-D3(BJ)": 9.46, "CCSD(T)": 9.53}, {"member": "MoCl4 (X = Cl)", "ωB97M-V": 8.97, "PBE0-D3(BJ)": 8.8, "r²SCAN-D4": 8.61, "B2GP-PLYP-D3(BJ)": 8.61, "CCSD(T)": 8.79}, {"member": "MoBr4 (X = Br)", "ωB97M-V": 8.63, "PBE0-D3(BJ)": 8.41, "r²SCAN-D4": 8.23, "B2GP-PLYP-D3(BJ)": 8.1, "CCSD(T)": 8.39}, {"member": "MoI4 (X = I)", "note": "ωB97M-V is 0.37 eV from CCSD(T) for this value, so the main value is unsure. In CCSD(T) the adiabatic ionisation energy is above the vertical one, by up to 0.11 eV in electronic energy, which a method's own lowest structures and states couldn't give. These are single points on ωB97X-D3(BJ)'s, so at least one of the two values is poor there.", "ωB97M-V": 8.21, "PBE0-D3(BJ)": 7.92, "r²SCAN-D4": 7.78, "B2GP-PLYP-D3(BJ)": 7.47, "CCSD(T)": 7.84}, {"member": "Mo(NH2)4 (X = NH2, amido)", "ωB97M-V": 5.96, "PBE0-D3(BJ)": 5.72, "r²SCAN-D4": 5.5, "B2GP-PLYP-D3(BJ)": 5.74, "CCSD(T)": 5.88}, {"member": "Mo(NMe2)4 (X = NMe2, dimethylamido)", "ωB97M-V": 5.36, "PBE0-D3(BJ)": 5.09, "r²SCAN-D4": 4.89, "B2GP-PLYP-D3(BJ)": 4.99}, {"member": "Mo(OH)4 (X = OH, hydroxo)", "ωB97M-V": 7.13, "PBE0-D3(BJ)": 7.01, "r²SCAN-D4": 6.84, "B2GP-PLYP-D3(BJ)": 6.95, "CCSD(T)": 7.08}, {"member": "Mo(OMe)4 (X = OMe, methoxo)", "note": "The methods disagree on the spin of Mo(OMe)4: the triplet is lower in PBE0-D3(BJ) and r²SCAN-D4, by up to 0.09 eV. The relaxed Mo(OMe)4 is taken as the singlet in every method.", "ωB97M-V": 6.22, "PBE0-D3(BJ)": 5.95, "r²SCAN-D4": 5.83, "B2GP-PLYP-D3(BJ)": 5.89}], "agreement": {"margin": 0.05, "all methods": {"on_each_member's_sign": {"agree": 9, "disagree": 0}, "on_each_pair's_order": {"agree": 35, "disagree": 1}}, "PBE0-D3(BJ) against ωB97M-V": {"on_each_member's_sign": {"agree": 9, "disagree": 0}, "on_each_pair's_order": {"agree": 35, "disagree": 0, "too_close_to_tell": 1}, "mean_difference": -0.187, "mean_absolute_difference_as_percent_of_the_mean_size": 2.5, "mean_absolute_difference_in_changes_between_members_as_percent_of_their_mean_size": 6.4}, "r²SCAN-D4 against ωB97M-V": {"on_each_member's_sign": {"agree": 9, "disagree": 0}, "on_each_pair's_order": {"agree": 35, "disagree": 1}, "mean_difference": -0.334, "mean_absolute_difference_as_percent_of_the_mean_size": 4.9, "mean_absolute_difference_in_changes_between_members_as_percent_of_their_mean_size": 10.1}, "B2GP-PLYP-D3(BJ) against ωB97M-V": {"on_each_member's_sign": {"agree": 9, "disagree": 0}, "on_each_pair's_order": {"agree": 35, "disagree": 1}, "mean_difference": -0.32, "mean_absolute_difference_as_percent_of_the_mean_size": 4.2, "mean_absolute_difference_in_changes_between_members_as_percent_of_their_mean_size": 14.4}, "CCSD(T) against ωB97M-V": {"on_each_member's_sign": {"agree": 7, "disagree": 0}, "on_each_pair's_order": {"agree": 20, "disagree": 1}, "mean_difference": -0.14, "mean_absolute_difference_as_percent_of_the_mean_size": 1.7, "mean_absolute_difference_in_changes_between_members_as_percent_of_their_mean_size": 10.3}}}, {"quantity": "the adiabatic electron affinity, in eV", "methods_and_checks": ["Single points in PySCF, in a triple-zeta basis with diffuse functions (quadruple zeta for CCSD(T)), on ωB97X-D3(BJ) structures, with a shared spin–orbit shift and, unless the value is vertical, zero-point energy. A member may never have been made. Each ion has the lowest form that any start reached. Other isomers weren't searched for, and may lie lower. The check that follows covers only the members that are marked as within it. On 36 measured adiabatic electron affinities of transition metals' compounds (mostly oxides and carbonyls, with only two halides), ωB97M-V is off by a mean of 0.20 eV (9.8%), which passes the limit of 12% that was set beforehand, as do its trends."], "members": [{"member": "MoH4 (X = H)", "ωB97M-V": 1.28, "PBE0-D3(BJ)": 1.22, "r²SCAN-D4": 1.15, "B2GP-PLYP-D3(BJ)": 1.17, "CCSD(T)": 1.3}, {"member": "MoF4 (X = F)", "ωB97M-V": 2.45, "PBE0-D3(BJ)": 2.32, "r²SCAN-D4": 2.22, "B2GP-PLYP-D3(BJ)": 2.4, "CCSD(T)": 2.54}, {"member": "MoCl4 (X = Cl)", "ωB97M-V": 2.92, "PBE0-D3(BJ)": 2.69, "r²SCAN-D4": 2.51, "B2GP-PLYP-D3(BJ)": 2.66, "CCSD(T)": 2.83}, {"member": "MoBr4 (X = Br)", "ωB97M-V": 3.06, "PBE0-D3(BJ)": 2.8, "r²SCAN-D4": 2.62, "B2GP-PLYP-D3(BJ)": 2.67, "CCSD(T)": 2.91}, {"member": "MoI4 (X = I)", "ωB97M-V": 3.29, "PBE0-D3(BJ)": 2.98, "r²SCAN-D4": 2.8, "B2GP-PLYP-D3(BJ)": 2.71, "CCSD(T)": 3.01}, {"member": "Mo(NH2)4 (X = NH2, amido)", "note": "The quartet of Mo(NH2)4⁻ lies too close to its doublet to be sure of its spin.", "ωB97M-V": 0.12, "PBE0-D3(BJ)": -0.09, "r²SCAN-D4": 0.03, "B2GP-PLYP-D3(BJ)": 0.02, "CCSD(T)": 0.24}, {"member": "Mo(NMe2)4 (X = NMe2, dimethylamido)", "note": "In ωB97M-V the anion lies above the neutral and a free electron, so it's at best metastable.", "ωB97M-V": -0.09, "PBE0-D3(BJ)": -0.21, "r²SCAN-D4": -0.16, "B2GP-PLYP-D3(BJ)": -0.41}, {"member": "Mo(OH)4 (X = OH, hydroxo)", "note": "The doublet of Mo(OH)4⁻ lies too close to its quartet to be sure of its spin.", "ωB97M-V": 0.86, "PBE0-D3(BJ)": 0.71, "r²SCAN-D4": 0.68, "B2GP-PLYP-D3(BJ)": 0.77, "CCSD(T)": 0.91}, {"member": "Mo(OMe)4 (X = OMe, methoxo)", "note": "The methods disagree on the spin of Mo(OMe)4: the triplet is lower in PBE0-D3(BJ) and r²SCAN-D4, by up to 0.09 eV. The relaxed Mo(OMe)4 is taken as the singlet in every method. The doublet of Mo(OMe)4⁻ lies too close to its quartet to be sure of its spin.", "ωB97M-V": 0.88, "PBE0-D3(BJ)": 0.9, "r²SCAN-D4": 0.78, "B2GP-PLYP-D3(BJ)": 0.67}], "agreement": {"margin": 0.05, "all methods": {"on_each_member's_sign": {"agree": 8, "disagree": 1}, "on_each_pair's_order": {"agree": 32, "disagree": 1, "too_close_to_tell": 3}}, "PBE0-D3(BJ) against ωB97M-V": {"on_each_member's_sign": {"agree": 8, "disagree": 1}, "on_each_pair's_order": {"agree": 35, "disagree": 0, "too_close_to_tell": 1}, "mean_difference": -0.161, "mean_absolute_difference_as_percent_of_the_mean_size": 10.0, "mean_absolute_difference_in_changes_between_members_as_percent_of_their_mean_size": 7.9}, "r²SCAN-D4 against ωB97M-V": {"on_each_member's_sign": {"agree": 8, "disagree": 0, "too_close_to_tell": 1}, "on_each_pair's_order": {"agree": 35, "disagree": 0, "too_close_to_tell": 1}, "mean_difference": -0.238, "mean_absolute_difference_as_percent_of_the_mean_size": 14.3, "mean_absolute_difference_in_changes_between_members_as_percent_of_their_mean_size": 12.3}, "B2GP-PLYP-D3(BJ) against ωB97M-V": {"on_each_member's_sign": {"agree": 8, "disagree": 0, "too_close_to_tell": 1}, "on_each_pair's_order": {"agree": 32, "disagree": 0, "too_close_to_tell": 4}, "mean_difference": -0.234, "mean_absolute_difference_as_percent_of_the_mean_size": 14.1, "mean_absolute_difference_in_changes_between_members_as_percent_of_their_mean_size": 12.9}, "CCSD(T) against ωB97M-V": {"on_each_member's_sign": {"agree": 7, "disagree": 0}, "on_each_pair's_order": {"agree": 21, "disagree": 0}, "mean_difference": -0.0343, "mean_absolute_difference_as_percent_of_the_mean_size": 5.7, "mean_absolute_difference_in_changes_between_members_as_percent_of_their_mean_size": 11.7}}}, {"quantity": "the peak of the total cross section for ionisation by electrons, in Å²", "methods_and_checks": ["The binary-encounter-Bethe (BEB) model, on PySCF's Hartree–Fock orbitals with its threshold moved to DFT's ionisation energy, or on G₀W₀'s levels from ωB97X-D3(BJ). Both have core potentials beyond Ne. On 1 measured peak cross section of a transition metal's compound, BEB on Hartree–Fock's levels is off by 0.30 Å² (2.0%), but that is too few to judge."], "members": [{"member": "MoH4 (X = H)", "BEB on Hartree–Fock's levels": 7.15, "BEB on G₀W₀'s levels": 7.74}, {"member": "MoF4 (X = F)", "BEB on Hartree–Fock's levels": 7.47, "BEB on G₀W₀'s levels": 9.13}, {"member": "MoCl4 (X = Cl)", "BEB on Hartree–Fock's levels": 15.7, "BEB on G₀W₀'s levels": 18.2}, {"member": "MoBr4 (X = Br)", "BEB on Hartree–Fock's levels": 19.1, "BEB on G₀W₀'s levels": 22.0}, {"member": "MoI4 (X = I)", "BEB on Hartree–Fock's levels": 24.3, "BEB on G₀W₀'s levels": 27.7}, {"member": "Mo(NH2)4 (X = NH2, amido)", "BEB on Hartree–Fock's levels": 16.6, "BEB on G₀W₀'s levels": 19.5}, {"member": "Mo(NMe2)4 (X = NMe2, dimethylamido)", "BEB on Hartree–Fock's levels": 37.5, "BEB on G₀W₀'s levels": 44.0}, {"member": "Mo(OH)4 (X = OH, hydroxo)", "BEB on Hartree–Fock's levels": 11.1, "BEB on G₀W₀'s levels": 13.7}, {"member": "Mo(OMe)4 (X = OMe, methoxo)", "note": "The methods disagree on the spin of Mo(OMe)4: the triplet is lower in PBE0-D3(BJ) and r²SCAN-D4, by up to 0.09 eV. The relaxed Mo(OMe)4 is taken as the singlet in every method.", "BEB on Hartree–Fock's levels": 21.8, "BEB on G₀W₀'s levels": 25.9}], "agreement": {"BEB on G₀W₀'s levels against BEB on Hartree–Fock's levels": {"on_each_member's_sign": {"agree": 9, "disagree": 0}, "on_each_pair's_order": {"agree": 36, "disagree": 0}, "mean_difference": 3.02, "mean_absolute_difference_as_percent_of_the_mean_size": 16.9, "mean_absolute_difference_in_changes_between_members_as_percent_of_their_mean_size": 16.8}}}, {"quantity": "the mean static electronic polarisability, in Å³", "methods_and_checks": ["ωB97M-V without its VV10 term, in PySCF, with all electrons in x2c-TZVPPall and diffuse functions. The polarisability is the electronic part alone, from the dipole in small static fields. The check that follows covers only the members that are marked as within it. On 16 measured polarisabilities (of hydrides, halides, three metallocenes and OsO4), ωB97M-V is off by a mean of 0.31 Å³ (3.6%), which passes the limit of 6% that was set beforehand, as do its trends."], "members": [{"member": "MoH4 (X = H)", "ωB97M-V": 7.34}, {"member": "MoF4 (X = F)", "ωB97M-V": 5.59}, {"member": "MoCl4 (X = Cl)", "ωB97M-V": 15.2}, {"member": "MoBr4 (X = Br)", "ωB97M-V": 20.2}, {"member": "MoI4 (X = I)", "ωB97M-V": 29.2}, {"member": "Mo(NH2)4 (X = NH2, amido)", "ωB97M-V": 12.8}, {"member": "Mo(NMe2)4 (X = NMe2, dimethylamido)", "ωB97M-V": 28.5}, {"member": "Mo(OH)4 (X = OH, hydroxo)", "ωB97M-V": 8.71}, {"member": "Mo(OMe)4 (X = OMe, methoxo)", "note": "The methods disagree on the spin of Mo(OMe)4: the triplet is lower in PBE0-D3(BJ) and r²SCAN-D4, by up to 0.09 eV. The relaxed Mo(OMe)4 is taken as the singlet in every method.", "ωB97M-V": 18.0}]}]}